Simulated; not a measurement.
{"formula": "CsAgC2", "space_group": "P4_2/mmc", "property": "orbital make-up of the electronic states", "method": {"name": "r²SCAN, with Löwdin's projections of the states", "program": "our DFT code", "known_error": "In our tests on 61 crystals, our DFT code and VASP agreed within 0.05 eV on a centre and 1 point on a share nine times in ten, but another choice of orbitals often changes a share by 10 to 60% of itself, and typically moves a centre by 0.1 eV, or by 0.3 for an early metal's d and 0.7 for a metal's p."}, "notes": ["Our DFT code projects the states on free atoms' orbitals, made orthogonal by Löwdin's method, and our own script averages over energy, so counts and shares are approximate.", "A shell's centre is the mean energy of the middle 80% of its filled states, over all its element's atoms, and its marks are the means around their 10% and 90% points. Its count includes its share of the bonds, so a formally empty shell has one too.", "Energies are from the valence-band top, and states are counted down to −12 eV, or −17 for Cs 5p and C 2p. A shell may have gaps between its marks, so its centre is a mean and needn't be a level. Weight in a distant band can pull a mark far out, and the centre too.", "The shares of the highest filled and the lowest empty state are means over any states that are degenerate with them. Those within 0.3 eV can differ, since a flatter band nearby can outweigh that state.", "The empty d shell of Cs isn't projected on, so the other atoms' shares take in part of that weight.", "These states are calculated without spin–orbit coupling, which would split Cs 5p.", "The remaining notes are on the crystal's structure and ground state.", "In an intermetallic compound, boride, carbide or silicide of a transition metal, the gap in r²SCAN can be too wide as well as too narrow."], "caution": "Some of these results are doubtful; see the notes after them.", "values": {"filled_shells": {"Cs 5p": {"electrons_per_atom": 6.0, "centre_eV": -7.41, "lower_mark_eV": -7.6, "upper_mark_eV": -7.2}, "Ag 4d": {"electrons_per_atom": 9.7, "centre_eV": -2.7, "lower_mark_eV": -4.3, "upper_mark_eV": -1.2}, "C 2p": {"electrons_per_atom": 3.3, "centre_eV": -2.02, "lower_mark_eV": -8.0, "upper_mark_eV": -0.3}}, "shares_within_0.3_eV_of_the_valence_band_top_percent": {"C 2p": 73, "Ag 4d": 24, "the rest": 3}, "shares_within_0.3_eV_of_the_conduction_band_bottom_percent": {"C 2p": 46, "Ag 4d": 1, "the rest": 53}, "shares_of_the_highest_filled_state_percent": {"C 2p": 73, "Ag 4d": 23, "the rest": 4}, "shares_of_the_lowest_empty_state_percent": {"C 2p": 48, "the rest": 52}}, "structure": {"cell": {"a": 5.276, "c": 8.698}, "sites": [["Cs", "2e", 0, 0, 0.25], ["Ag", "2b", 0.5, 0.5, 0], ["C", "4k", 0.1175, 0.5, 0.5]], "relaxed_in": "r²SCAN", "starting_structure": "a calculated one from the Materials Project"}, "ground_state": {"method": "r²SCAN", "program": "our DFT code", "energy_above_hull_meV_per_atom": 360, "magnetic_order": "none"}, "notes_on_the_results": {"notes": ["The highest energy at which Cs 5p holds most of the states is −7.12 eV, and the next band begins 0.35 eV above that.", "The rest of the states lies in shells that aren't named, such as most elements' outer s, or in no orbital, as between the atoms. At the conduction-band bottom it is so large that the named shells are a poor description. Most metals' empty p shells aren't projected on, so their neighbours' counts and shares take in part of that weight."]}, "run_times": {"this_property": ["Our DFT code, r²SCAN single point with density of states (8 atoms, 75 k-points, 847-point k-mesh for the density of states): 8 s on 16 vCPUs (AMD EPYC)."]}}